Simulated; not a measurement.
{"series": "Rh(hfac)* → Rh(CF3C(O)CC(CF3)O)* + H* (hfac is hexafluoroacetylacetonate, C5HO2F6), on the clean faces of conductors", "what_changes": "the face", "about": "These values are gathered from the members' own records, and the series may have further members that aren't given here. A pair of members is compared in the methods that have both. The methods disagree on it if two put it in opposite orders, each by more than any stated margin, and it's otherwise too close to tell if one is within that margin. Signs are counted likewise. A percentage is null where the mean size is within the margin. Agreement between methods doesn't show that they're right.", "quantities": [{"quantity": "the reaction's energy, in eV", "methods_and_checks": ["Plane-wave PAW DFT. rev-vdW-DF2 made the structures and vibrations, from starts that learned potentials proposed, and r²SCAN+rVV10, optB88-vdW and RPBE are single points on those structures. optB88-vdW is close kin to rev-vdW-DF2, so their agreement shows little, and RPBE has no dispersion, so it binds large fragments too weakly. A star marks what is adsorbed. Each fragment is alone in its cell on a clean face, where a film that grows is crowded and rough. Energies are electronic, with no zero-point energy unless they say so. Against 9 binding energies of H, O and small molecules on Ru, Rh and Ir, derived from measurements, the mean absolute error was 0.33 eV (29% of the mean size) in rev-vdW-DF2, 0.49 (43%) in r²SCAN+rVV10, 0.33 (29%) in optB88-vdW and 0.29 (25%) in RPBE. In rev-vdW-DF2, all of them were too strong. RPBE's error is mostly that of NH₃ and two alkanes, which it binds too weakly or not at all. In rev-vdW-DF2, 7 differences between them of over 0.2 eV (0.61 on average) were 25% off, and 100% had the right sign. So rev-vdW-DF2 missed our pass mark (0.2 eV and 25%, with differences under 50% off and 85% right in sign). Trends between faces are barely tested. No measured case had a halogen, a precursor or a large ligand, or was on Mo or a compound. In all 26 whole reactions that were checked against tabulated enthalpies (of metal halides, carbonyls and RuO₄), all four methods put the way from the gaseous precursor to the film too far uphill, by a mean 1.6 to 1.9 eV a molecule (47% to 57% of the mean size). Their spread doesn't show this error, and how it's shared among the steps is unknown."], "members": [{"member": "Rh(100)", "note": "Rh(CF3C(O)CC(CF3)O)* has a ligand that touches its Rh only by another atom than the usual O, which is 3.32 Å away.", "rev-vdW-DF2": -0.14, "r²SCAN+rVV10": -0.29, "optB88-vdW": -0.06, "RPBE": 0.02}, {"member": "Rh(111)", "rev-vdW-DF2": -0.08, "r²SCAN+rVV10": -0.19, "optB88-vdW": 0.07, "RPBE": 0.07}, {"member": "Rh(211)", "rev-vdW-DF2": 0.05, "r²SCAN+rVV10": 0.08, "optB88-vdW": 0.1, "RPBE": -0.02}], "agreement": {"margin": 0.05, "all methods but RPBE": {"on_each_member's_sign": {"agree": 1, "disagree": 1, "too_close_to_tell": 1}, "on_each_pair's_order": {"agree": 2, "disagree": 0, "too_close_to_tell": 1}}, "all methods": {"on_each_member's_sign": {"agree": 0, "disagree": 1, "too_close_to_tell": 2}, "on_each_pair's_order": {"agree": 0, "disagree": 1, "too_close_to_tell": 2}}, "r²SCAN+rVV10 against rev-vdW-DF2": {"on_each_member's_sign": {"agree": 2, "disagree": 0, "too_close_to_tell": 1}, "on_each_pair's_order": {"agree": 3, "disagree": 0}, "mean_difference": -0.0767, "mean_absolute_difference_as_percent_of_the_mean_size": 107.4, "mean_absolute_difference_in_changes_between_members_as_percent_of_their_mean_size": 94.7}, "optB88-vdW against rev-vdW-DF2": {"on_each_member's_sign": {"agree": 1, "disagree": 1, "too_close_to_tell": 1}, "on_each_pair's_order": {"agree": 2, "disagree": 0, "too_close_to_tell": 1}, "mean_difference": 0.0933, "mean_absolute_difference_as_percent_of_the_mean_size": 103.7, "mean_absolute_difference_in_changes_between_members_as_percent_of_their_mean_size": 52.6}, "RPBE against rev-vdW-DF2": {"on_each_member's_sign": {"agree": 0, "disagree": 1, "too_close_to_tell": 2}, "on_each_pair's_order": {"agree": 0, "disagree": 1, "too_close_to_tell": 2}, "mean_difference": 0.08, "mean_absolute_difference_as_percent_of_the_mean_size": 140.7, "mean_absolute_difference_in_changes_between_members_as_percent_of_their_mean_size": 121.1}}}, {"quantity": "the barrier, as the rise from the reactants to the highest of them, the top and the products, in eV", "methods_and_checks": ["Plane-wave PAW DFT. rev-vdW-DF2 made the structures and vibrations, from starts that learned potentials proposed, and r²SCAN+rVV10, optB88-vdW and RPBE are single points on those structures. optB88-vdW is close kin to rev-vdW-DF2, so their agreement shows little, and RPBE has no dispersion, so it binds large fragments too weakly. A star marks what is adsorbed. Each fragment is alone in its cell on a clean face, where a film that grows is crowded and rough. Energies are electronic, with no zero-point energy unless they say so. Against 15 barriers of small molecules on Ru, Rh, Ir and NiAl, derived from measurements (three are those of functionals that match molecular beams, one of them RPBE), the mean absolute error was 0.41 eV (46% of the mean size) in rev-vdW-DF2, 0.50 (55%) in r²SCAN+rVV10, 0.35 (39%) in optB88-vdW and 0.16 (18%) in RPBE. On average rev-vdW-DF2 put the 7 from the gas 0.56 eV (77%) too low, the 5 splittings on the surface 0.29 eV (31%) too low and the 3 recombinations 0.28 eV (22%) too high. In rev-vdW-DF2, 29 differences between them of over 0.2 eV (0.87 on average) were 58% off, and 86% had the right sign. So rev-vdW-DF2 missed our pass mark (0.2 eV and 25%, with differences under 50% off and 85% right in sign). RPBE met it. Trends between faces are barely tested. No measured case had a halogen, a precursor or a large ligand, or was on Mo or a silicide. In all 26 whole reactions that were checked against tabulated enthalpies (of metal halides, carbonyls and RuO₄), all four methods put the way from the gaseous precursor to the film too far uphill, by a mean 1.6 to 1.9 eV a molecule (47% to 57% of the mean size). Their spread doesn't show this error, and how it's shared among the steps is unknown."], "members": [{"member": "Rh(100)", "note": "Rh(CF3C(O)CC(CF3)O)* has a ligand that touches its Rh only by another atom than the usual O, which is 3.32 Å away. ", "rev-vdW-DF2": 0.81, "r²SCAN+rVV10": 0.86, "optB88-vdW": 0.93, "RPBE": 0.75}, {"member": "Rh(111)", "rev-vdW-DF2": 1.01, "r²SCAN+rVV10": 1.07, "optB88-vdW": 1.14, "RPBE": 1.04}, {"member": "Rh(211)", "rev-vdW-DF2": 1.04, "r²SCAN+rVV10": 0.98, "optB88-vdW": 1.15, "RPBE": 1.55}], "agreement": {"margin": 0.05, "all methods but RPBE": {"on_each_member's_sign": {"agree": 3, "disagree": 0}, "on_each_pair's_order": {"agree": 2, "disagree": 0, "too_close_to_tell": 1}}, "all methods": {"on_each_member's_sign": {"agree": 3, "disagree": 0}, "on_each_pair's_order": {"agree": 2, "disagree": 1}}, "r²SCAN+rVV10 against rev-vdW-DF2": {"on_each_member's_sign": {"agree": 3, "disagree": 0}, "on_each_pair's_order": {"agree": 2, "disagree": 0, "too_close_to_tell": 1}, "mean_difference": 0.0167, "mean_absolute_difference_as_percent_of_the_mean_size": 5.9, "mean_absolute_difference_in_changes_between_members_as_percent_of_their_mean_size": 52.2}, "optB88-vdW against rev-vdW-DF2": {"on_each_member's_sign": {"agree": 3, "disagree": 0}, "on_each_pair's_order": {"agree": 2, "disagree": 0, "too_close_to_tell": 1}, "mean_difference": 0.12, "mean_absolute_difference_as_percent_of_the_mean_size": 12.6, "mean_absolute_difference_in_changes_between_members_as_percent_of_their_mean_size": 8.7}, "RPBE against rev-vdW-DF2": {"on_each_member's_sign": {"agree": 3, "disagree": 0}, "on_each_pair's_order": {"agree": 2, "disagree": 0, "too_close_to_tell": 1}, "mean_difference": 0.16, "mean_absolute_difference_as_percent_of_the_mean_size": 21.0, "mean_absolute_difference_in_changes_between_members_as_percent_of_their_mean_size": 247.8}}}]}